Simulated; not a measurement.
{"formula": "BaMg3Pd2", "space_group": "Cmcm", "property": "relaxed structure and formation energy", "method": {"name": "r²SCAN", "program": "dft", "known_error": "On alloys and other crystals with few anions or none in our tests, it missed measured formation enthalpies by 0.05 eV per atom and volumes by 1.5% on average. Its competing phases and elements may have used any of our builds. Put on one zero, their energies agreed within 0.13 meV per atom in nine of ten, but about one magnetic run in fifty ended in another state."}, "notes": ["A learned potential took the relaxation's first steps, and DFT finished it. No distortion of lower symmetry was looked for, except any that an order of spins or orbitals brings, so the crystal may be unstable against one.", "The hull is built from a list of measured and predicted phases of these elements, in the same method. Most of those were relaxed by a learned potential and then loosely by DFT, which in a few left the potential's cell as it was.", "In our tests the cohesive energies of 22 transition metals missed by 0.4 eV per atom on average, and a compound carries its elements' errors in proportion.", "The states at the Fermi level are averaged over about 0.1 eV.", "A label such as Mg1 counts that element's sites, in the structure's order.", "The formation energy is relative to bcc Ba, hcp Mg and fcc Pd (ferromagnetic in r²SCAN, unlike the real metal; the moments lower that metal by about 10 meV per Pd atom).", "Our list of phases has no other structure of this formula, so none was compared."], "structure": {"cell": {"a": 11.194, "b": 8.561, "c": 5.868}, "sites": [["Ba", "4c", 0, 0.1482, 0.25], ["Mg", "4c", 0, 0.5534, 0.25], ["Mg", "8g", 0.203, 0.7743, 0.25], ["Pd", "8e", 0.3011, 0, 0]], "relaxed_in": "r²SCAN", "before_relaxation": {"source": "a calculated one from the Alexandria database", "space_group": "Cmcm", "cell": {"a": 11.174, "b": 8.697, "c": 5.873}, "sites": [["Ba", "4c", 0, 0.1493, 0.25], ["Mg", "4c", 0, 0.5493, 0.25], ["Mg", "8g", 0.1998, 0.7739, 0.25], ["Pd", "8e", 0.2976, 0, 0]]}}, "values": {"formation_energy_eV_per_atom": -0.469, "energy_above_hull_meV_per_atom": 56, "cohesive_energy_eV_per_atom": 3.03, "band_gap_eV": 0.0, "states_at_fermi_level_per_eV_per_atom": 0.57, "unenhanced_sommerfeld_coefficient_mJ_per_K2_per_mol_of_atoms": 1.34, "density_g_per_cm3": 5.0, "volume_Å3_per_atom": 23.43, "magnetic_order": "none", "dimensions_of_bonding": 3, "is_polar": false, "nearest_neighbours_Å": {"Mg–Pd": 2.66, "Ba–Mg": 3.47}, "neighbours": {"Ba": "11 Mg at 3.47 to 3.93 Å, 2 Ba at 3.88 Å and 4 Pd at 3.89 Å", "Mg1": "4 Pd at 2.71 Å, 4 Mg (2 at 2.96 and 2 at 3.07 Å) and 3 Ba (1 at 3.47 and 2 at 3.89 Å)", "Mg2": "4 Pd (2 at 2.66 and 2 at 2.77 Å), 3 Mg (1 at 2.96 and 2 at 3.14 Å) and 4 Ba (1 at 3.49, 2 at 3.77 and 1 at 3.93 Å)", "Pd": "6 Mg (2 at 2.66, 2 at 2.71 and 2 at 2.77 Å), 2 Pd at 2.93 Å and 2 Ba at 3.89 Å"}, "lowest_mixture_of_other_formulas": [{"formula": "BaMg2Pd", "space_group": "Cmcm", "share_of_atoms": 0.667, "formation_energy_eV_per_atom": -0.43, "structure_is_by_analogy": true}, {"formula": "MgPd", "space_group": "Pm-3m", "share_of_atoms": 0.333, "formation_energy_eV_per_atom": -0.717, "structure_is_from": "the Materials Project"}], "energy_above_that_mixture_meV_per_atom": 56}, "notes_on_the_results": {"notes": ["No lower state came from starting with parallel spins."]}, "run_times": {"relaxation_and_ground_state": ["The learned potential PET-MAD, first guess at the structure, which DFT may not use (12 atoms): 13 s on 4 vCPUs (AMD EPYC).", "r²SCAN single point, 4 runs (12 atoms): from 12 s (120 k-points, light settings) to 28 s (120 k-points, spin-polarised, light settings) on 4 vCPUs (AMD EPYC), summing to 94 s.", "r²SCAN single point (12 atoms, 336 k-points): 10 s on 16 vCPUs (AMD EPYC).", "r²SCAN relaxation (12 atoms, 160 k-points, 6 steps): 9 s on 16 vCPUs (AMD EPYC).", "r²SCAN single point with band energies (12 atoms, 180 k-points, bands at 137 k-points): 11 s on 16 vCPUs (AMD EPYC).", "Together these used 15 vCPU-minutes."]}}